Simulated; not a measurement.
{"formula": "Cu2ZnSiTeS3", "space_group": "Cm", "property": "point defect", "of": {"defect": "interstitial H"}, "method": {"name": "HSE06 supercell at one k-point, with the atoms held where r²SCAN left them after a search in PBEsol, and corrected for its size", "program": "VASP 6.6.1, with our DFT code for the band gap and the permittivities, and pydefect 0.10.1 for the correction", "known_error": "Hydrogen's levels were 0.09 eV from measured ones on average in eight semiconductors."}, "notes": ["Charges from +1 to −1 were calculated, in a supercell of 48 atoms whose images lie 10.1 Å apart. There, at one mean-value k-point, away from Γ, VASP relaxed 14 defect structures with PBEsol, and then, with r²SCAN, the best at each charge that the defect held. A relaxation stops, often at its first step in the second functional, once it is predicted to gain under 4 meV more in the first or 8 meV in the second, and that gain is counted. One that runs out of steps may have up to 50 meV left. The size correction (after Kumagai and Oba) uses a static permittivity of 9.5 to 10.7 by axis.", "Only its likeliest places were calculated, so a lower one may have been missed. Only the nearest neighbours are listed, so longer bonds may be left out.", "The remaining notes are on the crystal's structure and ground state.", "r²SCAN puts Cu's and Ag's filled d levels too high, so such a compound's gap is typically 0.6 to 1.1 eV too narrow, and can close."], "structure": {"cell": {"a": 7.723, "b": 7.565, "c": 6.612, "beta": 124.77}, "sites": [["Cu", "4b", 0, 0.2187, 0], ["Zn", "2a", 0.4912, 0, 0.46], ["Si", "2a", 0.9632, 0, 0.4617], ["Te", "2a", 0.3554, 0, 0.7403], ["S", "2a", 0.8618, 0, 0.7052], ["S", "4b", 0.3581, 0.2681, 0.2246]], "relaxed_in": "r²SCAN", "starting_structure": "a calculated one from the Open Quantum Materials Database"}, "values": {"host_band_gap_eV": 1.85, "stable_charges": [1, -1], "transition_levels": [{"charges": "+1/-1", "above_valence_band_eV": 0.63, "below_conduction_band_eV": 1.21}]}, "ground_state": {"method": "r²SCAN", "program": "our DFT code", "energy_above_hull_meV_per_atom": 50, "magnetic_order": "none"}, "notes_on_the_results": {"notes": ["VASP then ran HSE06 on two of the defect's structures and on the perfect cell, with the atoms held. Those are the states that were stable in r²SCAN or might become so, and the hybrid hasn't tested any other charge. The valence-band top is the perfect cell's highest level, moved by r²SCAN's step from its k-point to the true top, and the gap of 1.8 eV is HSE06's by our DFT code. These values leave out spin–orbit coupling, which hardly changes the ground state's gap.", "As the Fermi level rises through the gap, the defect's charge goes from +1 to −1. (+1/−1) lies 0.63 eV above the valence-band top and 1.21 eV below the conduction-band bottom. It takes more than one electron at once (negative U), and there the charge 0 lies 0.52 eV higher by a hydrogen-like estimate.", "Counting from the valence-band top, the study from r²SCAN's energies, in the same gap, has (+1/−1) at 0.58 eV.", "At a charge of +1, it has 1 S at 1.40 Å, and one Cu atom has moved 0.7 Å away from it. At a charge of −1, it has 1 Si at 1.50 Å."]}, "run_times": {"this_property": ["Our DFT code, r²SCAN single point (8 atoms, 60 k-points): 8 s on 4 vCPUs (AMD EPYC).", "Our DFT code, HSE06 single point with band energies (8 atoms, 100 k-points, bands at 3 k-points): 75 s on 16 vCPUs (AMD EPYC).", "Our DFT code, r²SCAN single point with band energies (8 atoms, 128 k-points, bands at 4 k-points): 14 s on 4 vCPUs (AMD EPYC).", "Our DFT code, r²SCAN DFPT Γ-point phonons, permittivity and Born charges with their ground state (8 atoms, 128 k-points, further k-points of its own for the field's response): 55 s on 16 vCPUs (AMD EPYC).", "pydefect, finite-size charge corrections, 16 runs: 2 to 3 s each on 4 vCPUs, summing to 34 s.", "Its runs, timed or not, include those on the perfect crystal, and the semilocal search for the defect's structures."]}}